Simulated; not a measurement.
{"formula": "SrAgBrCl2", "space_group": "P2_1/m", "property": "band gap", "method": {"name": "HSE06, without phonons or spin–orbit coupling, but for the values that name the coupling", "program": "dft"}, "notes": ["HSE06's band edges were sought on its k-mesh, at points where the ground state's bands lie at or near their edges, and where its own levels pointed to a narrower gap. So a place that symmetry doesn't fix is usually taken from those bands, and is only rough.", "Coordinates of k are in the reciprocal axes of the conventional cell."], "structure": {"cell": {"a": 7.666, "b": 4.609, "c": 8.326, "beta": 90.46}, "sites": [["Ag", "2e", 0.1601, 0.25, 0.4571], ["Sr", "2e", 0.7263, 0.25, 0.0854], ["Br", "2e", 0.1304, 0.25, 0.134], ["Cl", "2e", 0.4744, 0.25, 0.8198], ["Cl", "2e", 0.777, 0.25, 0.437]], "relaxed_in": "r²SCAN+rVV10", "starting_structure": "a calculated one from the Alexandria database"}, "values": {"band_gap_eV": 4.24, "gap_type": "indirect", "valence_top_at": "near k = (0.5, 0.13, 0)", "conduction_bottom_at": "Γ", "least_direct_gap_eV": 4.28, "least_direct_gap_at": "Γ", "band_gap_with_spin_orbit_eV": 4.18}, "ground_state": {"method": "r²SCAN+rVV10", "program": "dft", "energy_above_hull_meV_per_atom": 119, "band_gap_eV": 3.21, "magnetic_order": "none"}, "notes_on_the_results": {"notes": ["The gap with spin–orbit coupling is HSE06's, less the 0.06 eV that the coupling takes from the gap in r²SCAN on this structure."], "on_the_method": {"known_error": "In our tests on ten ionic halides to which it gave 4 to 6 eV, HSE06 was 1.1 to 2.6 eV narrower than the measured band gap."}}, "run_times": {"this_property": ["HSE06 single point with band energies (10 atoms, 24 k-points, bands at 6 k-points): 22 s on 16 vCPUs (Intel Xeon).", "r²SCAN single point, 2 runs (10 atoms): 11 s (36 k-points) and 20 s (144 k-points) on 4 vCPUs (Intel Xeon).", "r²SCAN single point with band energies (10 atoms, 36 k-points, bands at 80 k-points): 7 s on 16 vCPUs (Intel Xeon).", "r²SCAN single point with band energies (10 atoms, 36 k-points, bands at 32 k-points): 14 s on 4 vCPUs (Intel Xeon).", "r²SCAN+SOC single point with band energies (10 atoms, 36 k-points, with a search for the band edges over many further k-points): 13 s on 16 vCPUs (Intel Xeon).", "Together these used 14 vCPU-minutes.", "Of these, the runs added for a study of the band edges with spin–orbit coupling (methods run: r²SCAN, r²SCAN+SOC) used 8.3 vCPU-minutes.", "A calculation may also rest on runs that weren't added for it."]}}